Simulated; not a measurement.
{"formula": "BaMgF4", "space_group": "Cmc2_1", "property": "thermal expansion", "method": {"name": "the quasi-harmonic approximation to first order (Grüneisen's relation), by finite displacements in r²SCAN", "program": "The DFT code for the forces and stresses, with our own scripts for the phonons and their sums", "known_error": "In our test of r²SCAN on 31 insulators without moments, mostly simple and all bonded in three dimensions, the mean coefficient near 300 K was typically 9% from the measured one, and nine in ten were within 20%, while the seven whose axes were compared, all uniaxial, were typically 1 × 10⁻⁶/K off along an axis and 4 at worst, which a crystal that expands more may exceed."}, "notes": ["The phonons are frozen waves at one special wavevector, in a supercell of 48 atoms, with the crystal pulled and pushed by up to 0.8%.", "The modes and the stiffness are kept as at 0 K, so above 300 K a real crystal's coefficient usually rises further than these do.", "The full quasi-harmonic approximation, which lets the crystal soften as it swells, tends to overshoot in insulators. Here the full approximation takes each frequency as a straight line in the strain. In our test on seven cubic crystals, a fifth to a third of its rise over the first-order value came from that simplification.", "The listed modes are at the volume of 0 K, and their Grüneisen parameters are for pressure from all sides. A single mode's is less sure than a group's, above all at a low frequency.", "Left out are defects, melting and other changes of phase, and any anharmonicity beyond the modes' shift with strain.", "A mean coefficient is over the directions, and at one temperature unless a range is named. The bulk moduli are Reuss's bound. Those at 0 and 300 K are the static lattice's at those temperatures' volumes, so they have only the softening that comes from swelling. The modes are grouped by frequency, and their Grüneisen parameters are weighted by heat capacity. Those, the thermal pressures and any compliances are at the volume of 0 K with zero-point motion, and the mean coefficient is the thermal pressure over three times the modulus there.", "Wavevectors q are in the reciprocal axes of the conventional cell.", "The remaining notes are on the crystal's structure and ground state.", "The gap of a halide in r²SCAN is typically 25 to 35% too narrow, by our tests."], "caution": "Some of these results are doubtful; see the notes after them.", "structure": {"cell": {"a": 4.124, "b": 14.477, "c": 5.819}, "sites": [["Ba", "4a", 0, 0.148, 0], ["Mg", "4a", 0, 0.4141, 0.0366], ["F", "4a", 0, 0.079, 0.5453], ["F", "4a", 0, 0.3039, 0.2337], ["F", "4a", 0, 0.333, 0.772], ["F", "4a", 0, 0.4753, 0.3462]], "relaxed_in": "r²SCAN", "starting_structure": "a measured one from the Crystallography Open Database"}, "values": {"mean_linear_expansion_at_300_K_1e-6_per_K": 17.2, "expansion_by_axis_at_300_K_1e-6_per_K": {"a": 17.4, "b": 22, "c": 12.3}, "thermal_pressure_by_axis_at_300_K_MPa_per_K": {"a": 3.9, "b": 2.7, "c": 3.0}, "compliances_at_0_K_per_TPa": {"S11": 11.2, "S22": 14.6, "S33": 15.2, "S12": -2.54, "S13": -6.7, "S23": -2.37}, "mean_linear_expansion_by_temperature_1e-6_per_K": {"100 K": null, "200 K": 15.0, "300 K": 17.2, "400 K": 18.1, "500 K": 18.7, "700 K": 19.1, "1000 K": null, "1300 K": null}, "mean_linear_expansion_from_300_to_1000_K_1e-6_per_K": null, "fully_quasi_harmonic_expansion_at_300_K_1e-6_per_K": 18.2, "mean_gruneisen_parameter_at_300_K": 1.18, "mean_frequency_by_third_of_the_modes_cm-1": {"lowest": 109, "middle": 241, "highest": 400}, "gruneisen_parameter_by_third_of_the_modes": {"lowest": 1.4, "middle": 1.0, "highest": 1.1}, "part_of_mean_expansion_by_third_of_the_modes_1e-6_per_K": {"lowest": 7.7, "middle": 4.9, "highest": 4.6}, "thermal_pressure_at_300_K_MPa_per_K": 2.9, "zero_point_swelling_percent_of_volume": 1.01, "volume_at_300_K_Å3_per_atom": 14.77, "density_at_300_K_g_per_cm3": 4.45, "static_bulk_modulus_GPa": 57, "bulk_modulus_at_0_K_GPa": 56, "bulk_modulus_at_300_K_GPa": 56, "heat_capacity_at_constant_pressure_at_300_K_J_per_K_mol_atoms": 22.1, "specific_heat_at_300_K_J_per_g_K": 0.558, "calculated_wavevectors": [{"at": "q = (1/4, 3/4, 1/2)", "modes_as_cm-1_and_gruneisen_parameter": [[50, 3.5], [50, 3.5], [83, 0.8], [83, 0.8], [102, 0.9], [102, 0.9], [114, 1.2], [114, 1.2], [148, 0.9], [148, 0.9], [155, 1.1], [155, 1.1], [189, 1.17], [189, 1.17], [211, 1.11], [211, 1.11], [234, 0.83], [234, 0.83], [247, 1.01], [247, 1.01], [274, 0.94], [274, 0.94], [292, 0.77], [292, 0.77], [315, 0.48], [315, 0.48], [328, 1.14], [328, 1.14], [347, 1.09], [347, 1.09], [417, 1.13], [417, 1.13], [473, 1.64], [473, 1.64], [520, 1.43], [520, 1.43]]}]}, "measured": ["Measured: bulk modulus 60.65 GPa (orthorhombic, 293 K, adiabatic, Hill average of measured single-crystal constants, ultrasonic pulse).", "Measured: bulk modulus 60.65 GPa (orthorhombic, 293 K, adiabatic, Hill average of single-crystal constants, ultrasonic pulse).", "Measured: density 4.539 g/cm³ (orthorhombic, 293 K, X-ray density).", "Measured: density 4.5 g/cm³.", "Measured: volume 14.53 Å³/atom (250 K, diffraction).", "Measured: volume 14.43 Å³/atom (10 K, diffraction)."], "ground_state": {"method": "r²SCAN", "program": "dft", "energy_above_hull_meV_per_atom": 4, "magnetic_order": "none"}, "notes_on_the_results": {"notes": ["As a check, a set that samples the zone more coarsely (one special wavevector, in a supercell of 24 atoms) gives a mean coefficient of 16.5 × 10⁻⁶/K and a mean Grüneisen parameter of 1.14, both at 300 K. Along an axis the two sets' coefficients differ by up to 2.8 × 10⁻⁶/K. Both sets were chosen by the learned potentials PET-OMAD and PET-MAD, which give 18.1 and 19.1 × 10⁻⁶/K for the mean coefficient at 300 K, on structures that the potentials relaxed and DFT didn't.", "By 1000 K its length along an axis has changed by over 1.7%, beyond which this first-order theory isn't trusted. At face value, and if the crystal stays solid, its mean coefficients in 10⁻⁶/K are 19.4 at 1000 K, 19.5 at 1300 K and an average of 18.8 from 300 to 1000 K, none of which is counted as a result.", "At 100 K these wavevectors give a mean coefficient of 9.6 × 10⁻⁶/K, which may be far off and isn't counted as a result, since they stand poorly for the lowest modes.", "In the coarser set of wavevectors, the Grüneisen parameters of the groups of modes differ by up to 0.11, and their mean frequencies by up to 2%.", "No mode at these wavevectors has a negative Grüneisen parameter.", "In DFT the crystal has no imaginary mode at the wavevectors that were calculated for these numbers, near the volume that zero-point motion gives it. It is stable throughout the zone in the learned potentials PET-OMAD, PET-MAD and PET-OMat, on structures that the potentials relaxed and DFT didn't.", "A separate calculation of its harmonic spectrum, by frozen waves, found no imaginary mode at its own wavevectors."]}, "run_times": {"this_property": ["The learned potential PET-OMAD, relaxation, and quasi-harmonic phonons in supercells (12-atom unit cell): 91 s on 4 vCPUs (Intel Xeon).", "The learned potential PET-MAD, relaxation, and quasi-harmonic phonons in supercells (12-atom unit cell): 2.4 min on 4 vCPUs (Intel Xeon).", "The learned potential PET-OMat, relaxation, and quasi-harmonic phonons in supercells (12-atom unit cell): 86 s on 4 vCPUs (Intel Xeon).", "r²SCAN single point, 146 runs: from 10 s (12 atoms, 144 k-points) to 44 s (24 atoms, 24 k-points) on 4 vCPUs (Intel Xeon), summing to 59 min.", "r²SCAN single point, 108 runs (48 atoms, 3×3×3 k-mesh): 77 s to 5.6 min each on 4 vCPUs (Intel Xeon), summing to 4.2 h.", "Together these used 21 vCPU-hours."]}}